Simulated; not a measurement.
{"formula": "CeO2", "space_group": "Fm-3m", "property": "a dopant's or impurity's charge states, levels and formation energy", "of": {"defect": "Ta on Ce's site"}, "series": ["Guests on Ce's site in CeO2 (Fm-3m)", "Ta on Ce's site in different crystals"], "results": {"r²SCAN": {"method": {"name": "r²SCAN supercell at one k-point, searched from several starting structures in PBEsol, corrected for its size, and set against HSE06's band edges, with the energies of the states that are stable or nearly so from a larger supercell of 117 atoms", "program": "VASP 6.6.1 for the supercells and the alignment of the band edges, and our DFT code for the host's permittivities, gap in HSE06 and competing phases, with our own scripts for the search, the relaxations and the size correction", "known_error": "As it's run here, against 33 measured levels of 4d and 5d metals on a site (21 in Si or Ge), this method was 0.18 eV off on average, or 14% of the gap (35% at worst), and mostly too high, where guessing mid-gap is 26% off. Any that it didn't find in the gap (5) count as at its edge. That passed our mark. As it's run here, 16 levels of single donors were 0.12 eV from measured ones on average, or 39% of their mean depth. It gave no value for 4 more, which may be the harder ones. The tests of the method as it's run here weren't blind: the calculation, and our rules for which values count, were refined after results on those cases had been seen, though nothing was fitted to them. With earlier builds and no larger supercell, a blind test missed our pass mark on 20 donors, whose depths were 0.15 eV from measured ones on average (75% of the mean depth). Formation energies were checked only for 8 interstitial 3d metals in Si, and were 0.43 eV (16%) from measured ones on average, and mostly too low.", "formation_energies": "They are VASP's, all lowered by 0.14 eV, which is our DFT code's difference from it on single points at a charge of +1, each with its own elements. That is because VASP's PAW files here are lighter."}, "values": {"host_band_gap_in_HSE06_eV": 3.63, "stable_charges": [1], "further_charges_may_be_stable": true, "transition_levels": [], "formation_energy_with_fermi_level_at_valence_band_top_eV": {"+1": -1.82}, "formation_energy_with_fermi_level_in_mid_gap_eV": 0.0, "growth_for_these_energies": {"favours_the_defect": "most", "chemical_potentials_from_elements_at_0_K_eV": {"Ta": -3.22, "Ce": -4.6}, "in_equilibrium_with": ["solid CeTaO₄ from the Materials Project"]}}, "bader_charges": {"method": "Bader's partition of r²SCAN's density in our DFT code, on VASP's structures and spins, in units of e. They are usually much smaller than formal charges.", "by_the_cell's_charge": {"+2": {"guest": 3.01, "atom_that_it_replaces": 2.41, "nearest_neighbours": [{"element": "O", "count": 6, "mean_charge": -1.2, "in_the_perfect_crystal": -1.2}]}, "+1": {"guest": 2.98, "atom_that_it_replaces": 2.41, "nearest_neighbours": [{"element": "O", "count": 4, "mean_charge": -1.23, "in_the_perfect_crystal": -1.2}]}}}, "second_code": {"method": "Our DFT code repeated the stable states in r²SCAN as single points on VASP's structures and spins, with its own PAW files and its own energies of the elements. It then searched each for a lower electronic state, with the spin free and the atoms held. The structures, the band edges, any change in a larger supercell and any hydrogen-like estimate are taken from the first calculation, so those aren't checked. For a localised carrier only the closed shell at its structure was repeated, since its energy is taken from that.", "formation_energy_from_the_elements_in_mid_gap": {"VASP_eV": 1.51, "dft_eV": 1.38, "difference_as_percent": -9.1}, "search_by_charge": {"+2": "It found no state more than 0.05 eV lower.", "+1": "It found no state more than 0.05 eV lower."}}}, "HSE06": {"method": {"name": "HSE06 supercell at one k-point, with the atoms relaxed from where r²SCAN left them after a search in PBEsol, and also from where the other hybrid did, and corrected for its size, with r²SCAN's changes of energy in a larger supercell of 117 atoms", "program": "Our DFT code, after the semilocal runs in VASP 6.6.1, with our own scripts for the search, the relaxations and the size correction", "known_error": "As it's run here, against 33 measured levels of 4d and 5d metals on a site (21 in Si or Ge), this method was 0.12 eV off on average, or 10% of the gap (32% at worst), and mostly too high, where guessing mid-gap is 26% off. Any that it didn't find in the gap (6) count as at its edge. That passed our mark. As it's run here, 19 levels of single donors were 0.10 eV from measured ones on average, or 32% of their mean depth. It gave no value for 1 more, which may be the harder ones. The tests of the method as it's run here weren't blind: the calculation, and our rules for which values count, were refined after results on those cases had been seen, though nothing was fitted to them. With an earlier build of VASP, no larger supercell and the atoms held, a blind test missed our pass mark on 20 donors, whose depths were 0.13 eV from measured ones on average (59% of the mean depth)."}, "values": {"host_band_gap_eV": 3.63, "stable_charges": null, "transition_levels": [{"charges": "+1/0", "above_valence_band_eV": null, "below_conduction_band_eV": null}]}}, "DD-RSH-CAM": {"method": {"name": "DD-RSH-CAM supercell at one k-point, with the atoms relaxed from where r²SCAN left them after a search in PBEsol, and also from where the other hybrid did, and corrected for its size, with r²SCAN's changes of energy in a larger supercell of 117 atoms", "program": "Our DFT code, after the semilocal runs in VASP 6.6.1, with our own scripts for the search, the relaxations and the size correction", "known_error": "As it's run here, against 31 measured levels of 4d and 5d metals on a site (21 in Si or Ge), this method was 0.17 eV off on average, or 13% of the gap (32% at worst), and mostly too high, where guessing mid-gap is 25% off. Any that it didn't find in the gap (6) count as at its edge. That passed our mark. It gave no value for 2 more. As it's run here, 20 levels of single donors were 0.15 eV from measured ones on average, or 50% of their mean depth, and mostly too deep. The tests of the method as it's run here weren't blind: the calculation, and our rules for which values count, were refined after results on those cases had been seen, though nothing was fitted to them. With an earlier build of VASP, no larger supercell and the atoms held, a blind test missed our pass mark on 17 donors, whose depths were 0.19 eV from measured ones on average (79% of the mean depth)."}, "values": {"host_band_gap_eV": 5.13, "stable_charges": null, "transition_levels": [{"charges": "+1/0", "above_valence_band_eV": null, "below_conduction_band_eV": null}]}}}, "agreement": "This defect has settled charges or levels only in r²SCAN, so no other functional confirms them.", "formation_energy_from_the_elements_in_mid_gap": {"about": "The guest comes from its element at 0 K, and any atom that it replaces returns to its own, so no compound limits their chemical potentials. The Fermi level is in the middle of HSE06's gap, and each method has its own lowest charge there. The elements have r²SCAN's structures and magnetic orders in each method, but for weak moments and moves worth under 0.05 eV, and any change that r²SCAN found in a larger supercell is added in each. Unless it's noted otherwise, the r²SCAN and rev-vdW-DF2 values are VASP's, shifted by our DFT code's difference from it on single points in r²SCAN. The HSE06 value comes from the same code and supercells as its levels, with no dispersion forces. The rev-vdW-DF2 value comes from single points in VASP on r²SCAN's structures and spins, at each charge within 0.5 eV of the lowest in r²SCAN. HSE06's and rev-vdW-DF2's formation energies haven't been checked against measurements. HSE06's value rests on elemental Ce and Ta, and a hybrid is poorly suited to a metal with partly filled d bands.", "r²SCAN": {"program": "VASP, shifted towards our DFT code", "charge": 1, "energy_eV": 1.38}, "HSE06": {"program": "our DFT code", "charge": 1, "energy_eV": 1.56, "by_charge_with_fermi_level_at_valence_band_top_eV": {"+1": -0.25}}, "rev-vdW-DF2": {"program": "VASP, shifted towards our DFT code", "charge": 1, "energy_eV": 1.52}, "agreement": {"on_the_sign": "they agree", "spread_eV": 0.18, "spread_as_percent_of_the_mean_size": 12}}, "explaining_quantities": {"about": "These are for the first supercell, and the charges that came out stable, except those whose energy is only an estimate. Each functional relaxes from the last one's structure, and stops once it's predicted to gain under 8 meV more (16 in r²SCAN, after its first step), so distances may be a few hundredths of an Å off its own minimum, or still the last one's. One k-point can split bonds that should be equal, by as much as 6% for a soft centre in a narrow gap, and so a splitting of that size doesn't show a real distortion. A guest's move off its site may be false too. Orbitals are Kohn–Sham ones at the supercell's one k-point, which misses the band edges, and count from that functional's own valence-band top with no correction for the cell's charge, so they aren't transition levels. The nearest atoms needn't all be bonded.", "host_band_edges_on_r²SCAN's_structure_with_the_mean_potentials_aligned": {"r²SCAN": {"valence_band_top_eV": 0.0, "conduction_band_bottom_eV": 2.16}, "HSE06": {"valence_band_top_eV": -0.56, "conduction_band_bottom_eV": 3.07}}, "host_static_permittivity_in_r²SCAN_principal_values": [28.2, 28.2, 28.2], "r²SCAN": {"moments_and_shares": "within VASP's atomic spheres", "nearest_atoms_of_the_replaced_atom_Å": {"O": [2.35, 2.35, 2.35, 2.35, 2.35, 2.35, 2.35, 2.35]}, "by_charge": {"+2": {"is_settled": false, "nearest_atoms_Å": {"O": [1.94, 1.95, 1.97, 1.98, 2.27, 2.33, 2.56, 2.72]}, "guest_off_its_site_Å": 0.17, "largest_move_of_a_host_atom_Å": 0.53, "the_cell's_moment_μB": 1, "moment_on_the_guest_μB": -0.02, "highest_filled_orbital": {"eV": -0.05, "percent_on_the_guest": 0}, "lowest_empty_orbital": {"eV": 0.62, "percent_on_the_guest": 0}}, "+1": {"nearest_atoms_Å": {"O": [1.94, 1.94, 1.94, 1.94, 2.5, 2.51, 2.51, 2.6]}, "guest_off_its_site_Å": 0.02, "largest_move_of_a_host_atom_Å": 0.42, "the_cell's_moment_μB": 0, "highest_filled_orbital": {"eV": -0.08, "percent_on_the_guest": 0}, "lowest_empty_orbital": {"eV": 2.19, "percent_on_the_guest": 0}}, "0": {"is_settled": false, "nearest_atoms_Å": {"O": [1.94, 1.94, 1.94, 1.94, 2.53, 2.53, 2.54, 2.55]}, "guest_off_its_site_Å": 0.01, "largest_move_of_a_host_atom_Å": 0.42, "percent_of_the_trapped_carrier_on_the_guest": 0}}}, "HSE06": {"moments_and_shares": "Hirshfeld's and Voronoi's, in our DFT code", "nearest_atoms_of_the_replaced_atom_Å": {"O": [2.35, 2.35, 2.35, 2.35, 2.35, 2.35, 2.35, 2.35]}, "by_charge": {"+2": {"is_settled": false, "nearest_atoms_Å": {"O": [1.92, 1.93, 1.93, 1.98, 2.19, 2.55, 2.57, 2.84]}, "guest_off_its_site_Å": 0.28, "largest_move_of_a_host_atom_Å": 0.71, "the_cell's_moment_μB": 1, "moment_on_the_guest_μB": -0.01, "highest_filled_orbital": {"eV": -0.04, "percent_on_the_guest": 0}, "lowest_empty_orbital": {"eV": 2.45, "percent_on_the_guest": 2}}, "+1": {"is_settled": false, "nearest_atoms_Å": {"O": [1.92, 1.92, 1.92, 1.92, 2.6, 2.6, 2.6, 2.68]}, "guest_off_its_site_Å": 0.02, "largest_move_of_a_host_atom_Å": 0.45, "the_cell's_moment_μB": 0, "highest_filled_orbital": {"eV": -0.09, "percent_on_the_guest": 0}, "lowest_empty_orbital": {"eV": 3.72, "percent_on_the_guest": 0}}, "0": {"is_settled": false, "nearest_atoms_Å": {"O": [1.91, 1.91, 1.91, 1.91, 2.62, 2.62, 2.63, 2.64]}, "guest_off_its_site_Å": 0.0, "largest_move_of_a_host_atom_Å": 0.45, "the_cell's_moment_μB": 1, "moment_on_the_guest_μB": 0.0, "highest_filled_orbital": {"eV": 2.34, "percent_on_the_guest": 0}, "lowest_empty_orbital": {"eV": 3.34, "percent_on_the_guest": 0}}}}, "DD-RSH-CAM": {"moments_and_shares": "Hirshfeld's and Voronoi's, in our DFT code", "nearest_atoms_of_the_replaced_atom_Å": {"O": [2.35, 2.35, 2.35, 2.35, 2.35, 2.35, 2.35, 2.35]}, "by_charge": {"+2": {"is_settled": false, "nearest_atoms_Å": {"O": [1.9, 1.9, 1.91, 1.97, 2.17, 2.55, 2.74, 2.9]}, "guest_off_its_site_Å": 0.3, "largest_move_of_a_host_atom_Å": 0.73, "the_cell's_moment_μB": 1, "moment_on_the_guest_μB": -0.03, "highest_filled_orbital": {"eV": -0.05, "percent_on_the_guest": 0}, "lowest_empty_orbital": {"eV": 3.28, "percent_on_the_guest": 2}}, "+1": {"is_settled": false, "nearest_atoms_Å": {"O": [1.9, 1.9, 1.9, 1.9, 2.65, 2.66, 2.66, 2.71]}, "guest_off_its_site_Å": 0.01, "largest_move_of_a_host_atom_Å": 0.46, "the_cell's_moment_μB": 0, "highest_filled_orbital": {"eV": -0.15, "percent_on_the_guest": 0}, "lowest_empty_orbital": {"eV": 5.22, "percent_on_the_guest": 0}}, "0": {"is_settled": false, "nearest_atoms_Å": {"O": [1.89, 1.89, 1.9, 1.9, 2.67, 2.67, 2.69, 2.69]}, "guest_off_its_site_Å": 0.01, "largest_move_of_a_host_atom_Å": 0.47, "the_cell's_moment_μB": 1, "moment_on_the_guest_μB": 0.0, "highest_filled_orbital": {"eV": 1.28, "percent_on_the_guest": 0}, "lowest_empty_orbital": {"eV": 4.72, "percent_on_the_guest": 0}}}}}, "structure": {"host": {"relaxed_in": "r²SCAN", "relaxed_by": "our DFT code", "cell": {"a": 5.438}, "sites": [["Ce", "4a", 0, 0, 0], ["O", "8c", 0.25, 0.25, 0.25]], "starting_structure": "a measured one from the Crystallography Open Database"}, "defect_in_r²SCAN": {"supercell_vectors_Å": [[-2.719, 5.438, 8.156], [8.156, 5.438, 2.719], [-8.156, 5.438, -2.719]], "the_16_nearest_atoms_from_the_guest_by_charge_Å": {"+2, not settled": [["O", 1.15, 1.02, 1.19], ["O", -1.24, 0.93, -1.19], ["O", 0.96, -1.28, -1.14], ["O", -1.18, -1.29, 0.93], ["O", 1.3, 1.27, -1.36], ["O", -1.4, 1.26, 1.37], ["O", 1.4, -1.59, 1.44], ["O", -1.57, -1.66, -1.47], ["Ce", 2.66, 2.57, -0.05], ["Ce", -0.08, 2.58, 2.72], ["Ce", -2.76, 2.55, 0.03], ["Ce", -0.03, 2.58, -2.76], ["Ce", 2.64, -0.11, -2.73], ["Ce", 2.66, -0.21, 2.73], ["Ce", -2.78, -0.12, 2.68], ["Ce", 2.65, -2.87, 0.03]], "+1": [["O", 1.13, 1.11, 1.12], ["O", 1.1, -1.12, -1.15], ["O", -1.15, 1.08, -1.14], ["O", -1.14, -1.12, 1.1], ["O", 1.44, -1.47, 1.42], ["O", 1.42, 1.46, -1.46], ["O", -1.44, 1.46, 1.44], ["O", -1.5, -1.52, -1.48], ["Ce", 2.7, 2.7, -0.06], ["Ce", -2.72, 2.69, 0.04], ["Ce", 0.04, -2.72, 2.69], ["Ce", 2.71, -0.06, 2.7], ["Ce", 2.7, 0.04, -2.73], ["Ce", -2.73, 0.04, 2.7], ["Ce", -0.06, 2.72, 2.73], ["Ce", -0.06, -2.73, -2.72]], "0, not settled": [["O", 1.13, 1.12, 1.11], ["O", -1.12, -1.1, 1.14], ["O", 1.12, -1.11, -1.14], ["O", -1.14, 1.12, -1.11], ["O", -1.47, -1.47, -1.44], ["O", 1.47, -1.48, 1.44], ["O", 1.44, 1.49, -1.47], ["O", -1.45, 1.5, 1.48], ["Ce", 0.05, -2.71, 2.71], ["Ce", -0.06, -2.71, -2.7], ["Ce", 2.7, 2.72, -0.05], ["Ce", -2.71, 2.72, 0.06], ["Ce", 2.72, -0.04, 2.72], ["Ce", 2.72, 0.05, -2.72], ["Ce", -2.72, -0.04, -2.72], ["Ce", -2.72, 0.05, 2.73]]}}}, "notes": {"on all the methods": ["Charges from +2 to −1 were calculated, in a supercell of 60 atoms whose images lie 10.2 Å apart. There, at one mean-value k-point, away from Γ, VASP relaxed 19 defect structures with PBEsol, and then, with r²SCAN, the best at each charge that the defect held. A relaxation stops, often at its first step in the second functional, once it is predicted to gain under 4 meV more in the first or 8 meV in the second (16 after its first step), and that gain is counted. One that runs out of steps may have up to 50 meV left. The size correction (after Kumagai and Oba) uses a static permittivity of 28. Of the structures in PBEsol, 8 began from random distortions, at charges of +2 and +1. Where PBEsol left other forms near the best there, the lowest few were relaxed in r²SCAN too. That stage found no clearly lower state that is counted.", "Only the nearest neighbours are listed, so longer bonds may be left out.", "Every value leaves out spin–orbit coupling, which in r²SCAN narrows the host's gap by 0.07 eV (3%). It is strong in the 5d shell of Ta, so any level or spin that involves that shell is less sure.", "The host was relaxed with its symmetry kept. On a coarser k-mesh that both codes took, VASP's gap with the supercell's PAW files differs from our DFT code's in HSE06 by −0.149 eV (−4.1%), and in DD-RSH-CAM by −0.248 eV (−4.8%). The conduction-band bottom is set by our DFT code's gap, so depths below it from VASP's cells would change by as much against VASP's own.", "DD-RSH-CAM's share of exact exchange comes from the electronic permittivity in r²SCAN, and wasn't made self-consistent. Fitted to the screening in the random-phase approximation on r²SCAN's bands, its inverse range is 1.46 Å⁻¹.", "The search can still miss a lower structure. In 91 settled defects of a random sample, twelve further random starting structures at each charge that they held lowered the least energy at some Fermi level by over 0.1 eV in 11, in r²SCAN's first supercell. The median of those falls was 0.4 eV (17% of the gap), and the largest 1.9 eV. Counting unstable charges too, 27 of 424 states fell by over 0.1 eV. This record's values include no such further random structures.", "To scale any error here, 0.1 eV is 2.8% of this crystal's gap in HSE06. The tests and other runs of ours that the methods' notes cite mostly used earlier builds of the programs."], "on r²SCAN": ["Aligned by the mean electrostatic potential, HSE06's valence-band top lies 0.56 eV below r²SCAN's, and its conduction-band bottom 0.91 eV above r²SCAN's, whose gap is 2.16 eV with the supercell's settings. Unless it is said below, a deep level stays put while those edges move, so its depth changes by that edge's shift.", "With r²SCAN, VASP also relaxed the states that are stable or nearly so in a larger supercell, of 117 atoms whose images lie 12.8 Å apart, and corrected them likewise. That changed their energies by +0.09 eV at +2, +0.05 eV at +1 and +0.10 eV at 0 with the electron trapped. The results include those changes, while the structures and the relaxation that follows a capture are the first cell's. Any other charge takes the change of the nearest one that was repeated without a trapped carrier. Counting from the valence-band top, the first cell alone gave (+2/+1) at 0.59 eV; (+1/0) at 3.21 eV. Not all of that is settled.", "It isn't known whether the defect can turn negative.", "At a charge of +1, it has 7 O at 1.94 to 2.51 Å, where Ce had 8 O at 2.35 Å (of which 1 O is now 2.60 Å away). At a charge of +2, with one unpaired electron and 46% of the atoms' spin on one O, it has 6 O at 1.94 to 2.33 Å, where Ce had 8 O at 2.35 Å (of which 2 O are now 2.56 to 2.72 Å away). At a charge of 0 the defect has the localised electron. 89% of its orbital is on one Ce. The Ce's 8 bonds to O, of 2.34 to 2.39 Å, lengthen by 0.06 Å.", "The following capture's numbers are only for information, and aren't settled, since the energy of one of its two charges isn't. At a charge of +2 the defect can capture an electron from the conduction-band bottom, which frees 3.09 eV. The atoms then move, by 3.0 amu^½ Å in mass-weighted distance, and give 0.67 eV to phonons, so the emission peaks at 2.41 eV. Of that relaxation, 0.16 eV is the correction for the cell's size, mostly for the ions' polarisation beyond it. The motion and its forces are only those within the cell. By the forces that set off that motion, the phonons' mean energy is 45 meV, and so the Huang–Rhys factor is 15. That makes the band 0.41 eV wide at half its height in the cold, and 0.49 eV at 300 K. The two states' parabolas cross 2.2 eV up, which is the classical barrier to capture without light. Any error in HSE06's gap passes into these energies.", "Where Ta has a partly filled d or f shell, its levels are less sure, since r²SCAN misplaces such a shell. Much of the conduction-band bottom lies on Ce, whose 4f levels r²SCAN misplaces, so the defect's levels are less sure than usual. At a charge of −1 the extra electrons spread widely from each of the search's usual starting structures that settled in PBEsol, whose conduction band lies too low. A DX centre isn't ruled out.", "At a charge of +2 the last hole lies on the host, is repelled by the defect, and is bound by less than the valence-band top moves from r²SCAN to HSE06, so that charge isn't counted. An electron traps itself beside it by 0.36 eV, and in the perfect crystal by 0.25 eV, so the defect hardly binds it, and the energy and levels at a charge of 0 aren't counted. Whether a charge more positive than +1 is stable isn't known, since that turns on an energy that this method can't give.", "These numbers aren't settled, and are only for information. With the Fermi level at the valence-band top, the formation energy came out at −2.36 eV at a charge of +2 and 1.45 eV at 0. A localised carrier's energy is from an orbital of the distorted cell without it, and moves with its band edge from r²SCAN to HSE06. Counted from the valence-band top, the runs put the level (+2/+1) at 0.54 eV and the level (+1/0) at 3.26 eV.", "O₂ is taken as no richer than at 1000 K and 1 bar, and all else is at 0 K. With the Fermi level less than 1.82 eV above the valence-band top its energy is below zero, so it would form until it had pushed the Fermi level back.", "HSE06 often makes so wide a gap too narrow, by a few tenths of an eV or, in the widest, by over 2 eV, so levels may lie further from one edge or both than is given, and one just inside the true gap may be missed. The edges' error also passes into the formation energies of charged states, and of those with a shallow or localised carrier.", "The chemical potentials rest on energies at 0 K in r²SCAN, by our DFT code, of the elements, the host and any competing phases, each relaxed within its symmetry and searched for lower magnetic states in small cells. Those phases were picked from lists of known and predicted crystals by earlier calculations and learned potentials' estimates, so one may have been missed. Unmeasured cells that seem to be only the host with a little of the guest weren't counted.", "The formation energy depends only on the difference between the two chemical potentials, and other pairs may give the same."], "on HSE06": ["Our DFT code then relaxed the perfect cell and four of the defect's structures in HSE06, on the same lattice. The perfect cell's atoms hardly moved. The valence-band top is the perfect cell's highest level, moved by HSE06's step from its k-point to the true top, and the gap of 3.6 eV is HSE06's by our DFT code.", "The study in r²SCAN has these doubts. At a charge of +2 the last hole lies on the host, is repelled by the defect, and is bound by less than the valence-band top moves from r²SCAN to HSE06, so that charge isn't counted. An electron traps itself beside it by 0.36 eV, and in the perfect crystal by 0.25 eV, so the defect hardly binds it, and the energy and levels at a charge of 0 aren't counted. Whether a charge more positive than +1 is stable isn't known, since that turns on an energy that this method can't give. The hybrid started only from its structures and what those became in the other hybrid, so a level beside a charge of 0 isn't settled here either.", "A charge of +2 isn't counted, since in r²SCAN the last carrier at +2 lies on the host, and is repelled by the defect.", "At each structure's end our DFT code searched for a lower electronic state, with the net spin free. The atoms were held in that search, so it can miss a state that is lower only once they have moved. For the states that count it found none more than 0.03 eV lower.", "At a charge of +2 the defect was also relaxed from the structure and spin that it has in DD-RSH-CAM, which gave no clearly lower state that it holds tightly.", "With r²SCAN, VASP also relaxed the states that are stable or nearly so in a larger supercell, of 117 atoms whose images lie 12.8 Å apart, and corrected them likewise. That changed their energies by +0.09 eV at +2, +0.05 eV at +1 and +0.10 eV at 0. HSE06 wasn't run in that cell, and its energies at those charges are given the same changes. Any other charge takes the change of the nearest one that was repeated without a trapped carrier. Where its own electron is spread and not trapped, that state takes the change of the one without it.", "As the Fermi level rises through the gap, the defect's charge seems to go from +2 to +1, then 0. (+2/+1) isn't settled, and came out 0.61 eV above the valence-band top and 3.02 eV below the conduction-band bottom. (+1/0) isn't settled, and came out 3.05 eV above the valence-band top and 0.58 eV below the conduction-band bottom. No negative state was found to be stable in the gap (but no starting structure put a second electron into the first one's distortion).", "Counting from the valence-band top, the study from r²SCAN's energies, in the same gap, has (+2/+1) at 0.54 eV; (+1/0) at 3.26 eV. That study's energy at a charge of 0 isn't plain r²SCAN's, whose self-interaction tends to spread a carrier. The trapped electron's energy is taken from its orbital, as calculated in the same structure without that carrier. Not all of that study's levels are settled.", "At a charge of +1, it has 4 O at 1.92 Å, where Ce had 8 O at 2.35 Å (of which 4 O are now 2.60 to 2.68 Å away). At a charge of +2, with one unpaired electron and 88% of the atoms' spin on two O, it has 6 O at 1.92 to 2.55 Å, where Ce had 8 O at 2.35 Å (of which 2 O are now 2.57 to 2.84 Å away), and lies 0.3 Å off the site, and one O atom has moved 0.7 Å towards the defect's site. At a charge of 0, with one unpaired electron and 92% of the atoms' spin on one Ce, it has 4 O at 1.91 Å, where Ce had 8 O at 2.35 Å (of which 4 O are now 2.63 Å away).", "The defect's own relaxation in HSE06 gained 0.18 eV at +2, 0.11 eV at +1 and 0.16 eV at 0. With self-interaction taken out, the study in r²SCAN traps an electron 0.36 eV from the conduction-band bottom, at a charge of 0. Methods can differ by half an eV or more on such a carrier, even on one structure.", "The following capture's numbers are only for information, and aren't settled, since one of its two states isn't counted as stable. At a charge of +2 the defect can capture an electron from the conduction-band bottom, which frees 3.02 eV. The atoms then move, by 4.6 amu^½ Å in mass-weighted distance, and give 1.48 eV to phonons, so the emission peaks at 1.54 eV. Of that relaxation, 0.18 eV is the correction for the cell's size, mostly for the ions' polarisation beyond it. The motion and its forces are only those within the cell. By the forces that set off that motion, the phonons' mean energy is 50 meV, and so the Huang–Rhys factor is 29. That makes the band 0.64 eV wide at half its height in the cold, and 0.74 eV at 300 K. The two states' parabolas cross 0.40 eV up, which is the classical barrier to capture without light. Any error in HSE06's gap passes into these energies.", "Where Ta has a partly filled d or f shell, its levels are less sure, since its starting structures and spins come from semilocal functionals, and a hybrid too can misplace such a shell. Much of the conduction-band bottom lies on Ce, whose 4f levels r²SCAN misplaces, so the defect's levels are less sure than usual. At a charge of −1 the extra electrons spread widely from each of the search's usual starting structures that settled in PBEsol, whose conduction band lies too low. A DX centre isn't ruled out.", "HSE06 often makes so wide a gap too narrow, by a few tenths of an eV or, in the widest, by over 2 eV, so levels may lie further from one edge or both than is given, and one just inside the true gap may be missed.", "The search can miss holes that are trapped on separate anions, and the hybrid was given a further start for them only where its notes say so, on one choice of atoms. So a state with several holes may lie lower than any here, by some tenths of an eV or more, which would move or add levels on the valence band's side."], "on DD-RSH-CAM": ["Our DFT code then relaxed the perfect cell and four of the defect's structures in DD-RSH-CAM, on the same lattice. The perfect cell's atoms hardly moved. The valence-band top is the perfect cell's highest level, moved by DD-RSH-CAM's step from its k-point to the true top, and the gap of 5.1 eV is DD-RSH-CAM's by our DFT code. DD-RSH-CAM's share of exact exchange falls from 100% at short range to 15% at long range, which is the inverse of the crystal's electronic permittivity, and is half way between at 0.3 Å. Where a band edge is made of f levels, DD-RSH-CAM's gap can be far too wide. In our tests of CeO₂ and ThO₂, whose f shells are empty, it is 5.0 and 7.3 eV, where HSE06 gives 3.6 and 6.1.", "The study in r²SCAN has these doubts. At a charge of +2 the last hole lies on the host, is repelled by the defect, and is bound by less than the valence-band top moves from r²SCAN to HSE06, so that charge isn't counted. An electron traps itself beside it by 0.36 eV, and in the perfect crystal by 0.25 eV, so the defect hardly binds it, and the energy and levels at a charge of 0 aren't counted. Whether a charge more positive than +1 is stable isn't known, since that turns on an energy that this method can't give. The hybrid started only from its structures and what those became in the other hybrid, so a level beside a charge of 0 isn't settled here either.", "A charge of +2 isn't counted, since in r²SCAN the last carrier at +2 lies on the host, and is repelled by the defect.", "At each structure's end our DFT code searched for a lower electronic state, with the net spin free. The atoms were held in that search, so it can miss a state that is lower only once they have moved. For the states that count it found none more than 0.03 eV lower.", "At a charge of +2 the defect was also relaxed from the structure and spin that it has in HSE06, which gave the state that counts, whose gain on relaxing is from there.", "With r²SCAN, VASP also relaxed the states that are stable or nearly so in a larger supercell, of 117 atoms whose images lie 12.8 Å apart, and corrected them likewise. That changed their energies by +0.09 eV at +2, +0.05 eV at +1 and +0.10 eV at 0. DD-RSH-CAM wasn't run in that cell, and its energies at those charges are given the same changes. Any other charge takes the change of the nearest one that was repeated without a trapped carrier. Where its own electron is spread and not trapped, that state takes the change of the one without it.", "As the Fermi level rises through the gap, the defect's charge seems to go from +2 to +1, then 0. (+2/+1) isn't settled, and came out 1.04 eV above the valence-band top and 4.10 eV below the conduction-band bottom. (+1/0) isn't settled, and came out 3.46 eV above the valence-band top and 1.67 eV below the conduction-band bottom. No negative state was found to be stable in the gap (but no starting structure put a second electron into the first one's distortion).", "Counting from the valence-band top, the study from r²SCAN's energies, in HSE06's gap of 3.6 eV, has (+2/+1) at 0.54 eV; (+1/0) at 3.26 eV. That puts (+2/+1) 3.09 eV and (+1/0) 0.36 eV below HSE06's conduction-band bottom. That study's energy at a charge of 0 isn't plain r²SCAN's, whose self-interaction tends to spread a carrier. The trapped electron's energy is taken from its orbital, as calculated in the same structure without that carrier. Not all of that study's levels are settled.", "At a charge of +1, it has 4 O at 1.90 Å, where Ce had 8 O at 2.35 Å (of which 4 O are now 2.65 to 2.71 Å away). At a charge of +2, with one unpaired electron and 90% of the atoms' spin on two O, it has 6 O at 1.90 to 2.55 Å, where Ce had 8 O at 2.35 Å (of which 2 O are now 2.74 to 2.90 Å away), and lies 0.3 Å off the site, and one O atom has moved 0.7 Å towards the defect's site. At a charge of 0, with one unpaired electron and 98% of the atoms' spin on one Ce, it has 4 O at 1.89 Å, where Ce had 8 O at 2.35 Å (of which 4 O are now 2.68 Å away).", "The defect's own relaxation in DD-RSH-CAM gained 0.07 eV at +2, 0.32 eV at +1 and 0.43 eV at 0. With self-interaction taken out, the study in r²SCAN traps an electron 0.36 eV from the conduction-band bottom, at a charge of 0. Methods can differ by half an eV or more on such a carrier, even on one structure.", "The following capture's numbers are only for information, and aren't settled, since its level isn't. At a charge of 0 the defect can capture a hole from the valence-band top, which frees 3.46 eV. The atoms then move, by 1.5 amu^½ Å in mass-weighted distance, and give 0.78 eV to phonons, so the emission peaks at 2.68 eV. By the forces that set off that motion, the phonons' mean energy is 64 meV, and so the Huang–Rhys factor is 12. That makes the band 0.53 eV wide at half its height in the cold, and 0.57 eV at 300 K. The two states' parabolas cross 2.3 eV up, which is the classical barrier to capture without light. Any error in DD-RSH-CAM's gap passes into these energies.", "Where Ta has a partly filled d or f shell, its levels are less sure, since its starting structures and spins come from semilocal functionals, and a hybrid too can misplace such a shell. Much of the conduction-band bottom lies on Ce, whose 4f levels r²SCAN misplaces, so the defect's levels are less sure than usual. At a charge of −1 the extra electrons spread widely from each of the search's usual starting structures that settled in PBEsol, whose conduction band lies too low. A DX centre isn't ruled out.", "The search can miss holes that are trapped on separate anions, and the hybrid was given a further start for them only where its notes say so, on one choice of atoms. So a state with several holes may lie lower than any here, by some tenths of an eV or more, which would move or add levels on the valence band's side."]}, "run_times": ["HSE06 single point, with a search for lower states, in our DFT code, 2 runs (60 atoms): 368 to 371 s each on 8 vCPUs (AMD EPYC, Intel Xeon).", "HSE06 relaxation, with a search for lower states, in our DFT code, 5 runs (60 atoms): 157 to 4,870 s each on 8 vCPUs (AMD EPYC, Intel Xeon).", "HSE06 band edges of the host in our DFT code (3 atoms): 9 s on 16 vCPUs (AMD EPYC).", "DD-RSH-CAM single point, with a search for lower states, in our DFT code, 2 runs (60 atoms): 557 to 804 s each on 8 vCPUs (AMD EPYC, Intel Xeon).", "DD-RSH-CAM relaxation, with a search for lower states, in our DFT code, 6 runs (60 atoms): 226 to 28,944 s each on 8 vCPUs (AMD EPYC, Intel Xeon).", "DD-RSH-CAM band edges of the host in our DFT code (3 atoms): 10 s on 16 vCPUs (AMD EPYC).", "HSE06 single point of a reference in our DFT code, 2 runs (1 atoms): 25 to 27 s each on 8 vCPUs (AMD EPYC).", "r²SCAN single point, with a search for lower states, in our DFT code, 4 runs (60 atoms): 41 to 192 s each on 8 vCPUs (AMD EPYC, Intel Xeon).", "r²SCAN single point of a reference in our DFT code, 2 runs (1 atoms): 3 to 4 s each on 8 vCPUs (AMD EPYC).", "G₀W₀ of the host in our DFT code (3 atoms): 9 s on 16 vCPUs (AMD EPYC).", "G₀W₀ of a doped supercell in our DFT code (60 atoms): 122 s on 16 vCPUs (Intel Xeon)."]}